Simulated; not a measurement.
{"case": "Sc in place of Al or Ga at the interface of AlAs on GaAs(001)", "method": "The results below are calculated by density functional theory, and not measured. Each follows the name of its functional. The learned potential PET-MAD relaxed 72 starting structures. From its lowest and displacements of the best, r²SCAN in our DFT code (PAW, 500 eV, Gaussian smearing of 0.1 eV) relaxed 18 to 0.02 eV/Å on a shifted 3×3 k-mesh, and gave the listed sites' values on 7×7. The cell keeps the clean superlattice's size. HSE06, also in our DFT code, ran on the whole cell at r²SCAN's structures. Its value is its difference from r²SCAN on 2×2, added to r²SCAN's. Taking that on 2×2 with another shift instead moves the energies and shifts that are given by up to 0.01 eV. Band edges are the bulk crystal's in the same functional, placed in the cell by the potential at its atoms. For the lower density, only each region's lowest site, and any undistorted rival of a distorted one, were relaxed again by r²SCAN in a wider cell, with spin where they had it and values on 4×4. The meshes leave a change of under about 0.03 eV between the densities unresolved. A site has spin only where a moment is given. Nothing has spin–orbit coupling.", "check_against_measurements": "Eight partition energies, of B, P and As between Si or Ge and SiGe and of Be and Zn at junctions on GaAs and InP, were compared with values worked out from measured concentrations, after scaling to the measured alloy where that differed. r²SCAN had the preferred side right in all eight and missed them by 0.05 eV (root mean square), and HSE06 by 0.07 eV, against 0.12 eV for guessing no preference. Arsenic was tested only against Ge, and the values on Si are means over two ordered alloys, of which that with 25% Ge gave P no preference. No measurement tested the segregation energies to the interface itself, the shifts, the offsets, any interstitial, any other dopant or host, or any other sort of junction.", "numerical_checks": "In 13 cases at such junctions, r²SCAN single points in VASP came within 0.02 eV of our DFT code's for one segregation energy each and any shift, and a finer k-mesh moved those by up to 0.02 eV. A longer search found no lower site for that energy. In eight more, with Li, Na, Cu, Br, Tl, Pb, Sc and Cd, r²SCAN in VASP came within 0.03 eV.", "limits": "This is one ordered interface at 0 K, with one dopant atom in each cell. It has no steps, dislocations, vacancies, clusters or second phases, which can dominate a real sample, and nothing tests whether so much of the dopant would dissolve.", "interface": "Calculated figures here are r²SCAN's, unless another method is named. The cell is a coherent (001) superlattice of 28 Å of GaAs and 28 Å of AlAs, in the zinc-blende structure, at r²SCAN's lattice constant of GaAs (a = 5.667 Å). The AlAs is compressed by 0.2% in the plane. The two crystals share a plane of As at each interface, which is counted with the crystal below it. The atoms and the period were relaxed in r²SCAN from the ideal lattice's sites. No intermixed or stepped interface was tried, and there are no dislocations.", "definitions": "The segregation energy is that of the cell with Sc on the lowest site found at the interface, less that with it on the lowest found in one side's interior, both in place of Al or Ga. It is negative where the dopant prefers the interface, which reaches from about 4.5 Å under the boundary to 3.6 Å over it. The boundary is the height at which GaAs, below, meets AlAs. The energies in sites count from that lowest site at the interface. Every cell is neutral and has one dopant, so in an interior too the dopants form a sheet. Its carriers can pass to the other side, 1 to 2 nm away, so that reference isn't a bulk crystal's at a set Fermi level. The shift is the rise that the dopant gives to the bands of AlAs against those of GaAs, from the electrostatic potential at each side's deep atoms, followed along its slope to the boundary. Only one of the cell's two interfaces is doped. An offset is the edge of AlAs less that of GaAs. Sites that replace different atoms are compared at the chemical potentials that the crystals GaAs and AlAs set. It wasn't tried in place of As or as an interstitial, where it may lie lower.", "dopant_density_in_1e14_per_cm2": 1.56, "segregation_energy_eV": {"from the interior of GaAs": {"r2SCAN": -0.12, "HSE06": -0.11}, "from the interior of AlAs": {"r2SCAN": 0.04, "HSE06": 0.04}}, "band_offset_shift_eV": {"r2SCAN": 0.05, "HSE06": 0.04}, "lowest_site_at_the_interface": {"relaxed_in": "r2SCAN", "place": "the first atomic layer of AlAs", "sort": "in place of Al", "height_over_the_boundary_A": 1.4, "neighbours": "4 As at 2.58 to 2.59 Å", "replaces_atom": 81}, "partition_energy_eV": {"inside AlAs less inside GaAs": {"r2SCAN": -0.16, "HSE06": -0.15}}, "band_offsets_eV": {"r2SCAN": {"clean": {"valence": -0.5, "conduction": 0.34}, "doped": {"valence": -0.45, "conduction": 0.39}}, "HSE06": {"clean": {"valence": -0.5, "conduction": 0.22}, "doped": {"valence": -0.46, "conduction": 0.26}}}, "at_a_lower_density_in_r2SCAN": {"dopant_density_in_1e14_per_cm2": 0.78, "segregation_energy_eV": {"from the interior of GaAs": -0.11, "from the interior of AlAs": 0.04}, "band_offset_shift_eV": 0.02, "neighbours_at_the_interface": "4 As at 2.59 to 2.60 Å"}, "sites": [{"relaxed_in": "r2SCAN", "place": "the interior of GaAs", "sort": "in place of Ga", "height_over_the_boundary_A": -15.6, "neighbours": "4 As at 2.58 Å", "replaces_atom": 33, "counts_as_the_interface": false, "energy_eV": {"r2SCAN": 0.12, "HSE06": 0.11}}, {"relaxed_in": "r2SCAN", "place": "the eighth atomic layer of GaAs", "sort": "in place of Ga", "height_over_the_boundary_A": -9.9, "neighbours": "4 As at 2.58 Å", "replaces_atom": 49, "counts_as_the_interface": false, "energy_eV": {"r2SCAN": 0.12}}, {"relaxed_in": "r2SCAN", "place": "the fourth atomic layer of GaAs", "sort": "in place of Ga", "height_over_the_boundary_A": -4.3, "neighbours": "4 As at 2.58 Å", "replaces_atom": 65, "counts_as_the_interface": true, "energy_eV": {"r2SCAN": 0.12}, "band_offset_shift_eV": {"r2SCAN": 0.0}}, {"relaxed_in": "r2SCAN", "place": "the second atomic layer of GaAs", "sort": "in place of Ga", "height_over_the_boundary_A": -1.4, "neighbours": "4 As at 2.58 to 2.59 Å", "replaces_atom": 73, "counts_as_the_interface": true, "energy_eV": {"r2SCAN": 0.05, "HSE06": 0.05}, "band_offset_shift_eV": {"r2SCAN": 0.04, "HSE06": 0.04}}, {"relaxed_in": "r2SCAN", "place": "the first atomic layer of AlAs", "sort": "in place of Al", "height_over_the_boundary_A": 1.4, "neighbours": "4 As at 2.58 to 2.59 Å", "replaces_atom": 81, "counts_as_the_interface": true, "energy_eV": {"r2SCAN": 0.0, "HSE06": 0.0}, "band_offset_shift_eV": {"r2SCAN": 0.05, "HSE06": 0.04}}, {"relaxed_in": "r2SCAN", "place": "the interior of AlAs", "sort": "in place of Al", "height_over_the_boundary_A": 12.8, "neighbours": "4 As at 2.59 Å", "replaces_atom": 113, "counts_as_the_interface": false, "energy_eV": {"r2SCAN": -0.04, "HSE06": -0.04}}], "change_in_an_electrons_potential_energy": {"about": "In r²SCAN, with the dopant on that lowest site: the median over the other atoms in slices of 4 Å, against the deep atoms of GaAs.", "height_over_the_boundary_A": [-25, -22, -18, -14, -10, -6, -2, 1, 6, 10, 14, 18, 22, 26, 28], "eV": [0.01, 0.01, 0.0, 0.0, 0.0, -0.01, -0.01, -0.02, 0.01, 0.03, 0.02, 0.02, 0.02, 0.01, 0.01]}, "structures": {"about": "Cartesian positions in Å, both relaxed in r²SCAN. The doped one has the lowest site at the interface, and began from PET-MAD's relaxed structure. Atoms count from 1.", "cell": [[8.0147, 0.0, 0.0], [0.0, 8.0147, 0.0], [0.0, 0.0, 56.7718]], "boundary_z": 27.62, "clean": ["Ga -0.001 -0.002 0.704", "Ga -0.001 4.006 0.704", "Ga 4.006 -0.002 0.704", "Ga 4.007 4.006 0.704", "As 2.003 -0.002 2.121", "As 2.003 4.005 2.121", "As 6.010 -0.002 2.120", "As 6.010 4.005 2.121", "Ga 2.002 2.001 3.537", "Ga 2.002 6.009 3.536", "Ga 6.009 2.002 3.537", "Ga 6.010 6.009 3.536", "As -0.002 2.002 4.952", "As -0.002 6.009 4.953", "As 4.005 2.003 4.953", "As 4.006 6.010 4.952", "Ga -0.002 -0.002 6.369", "Ga -0.003 4.005 6.369", "Ga 4.004 -0.001 6.369", "Ga 4.004 4.007 6.369", "As 2.001 0.000 7.786", "As 2.001 4.007 7.786", "As 6.008 0.000 7.785", "As 6.008 4.008 7.785", "Ga 1.999 2.004 9.203", "Ga 2.000 6.011 9.202", "Ga 6.006 2.004 9.202", "Ga 6.007 6.011 9.202", "As -0.005 2.006 10.618", "As -0.004 6.013 10.618", "As 4.003 2.006 10.619", "As 4.004 6.014 10.618", "Ga -0.006 0.002 12.034", "Ga -0.006 4.010 12.035", "Ga 4.001 0.003 12.035", "Ga 4.001 4.011 12.035", "As 1.997 0.006 13.452", "As 1.998 4.013 13.452", "As 6.005 0.006 13.451", "As 6.005 4.013 13.451", "Ga 1.996 2.009 14.869", "Ga 1.997 6.017 14.868", "Ga 6.003 2.010 14.867", "Ga 6.005 6.017 14.868", "As -0.009 2.012 16.284", "As -0.007 6.018 16.284", "As 4.000 2.010 16.284", "As 4.001 6.019 16.284", "Ga -0.007 0.007 17.700", "Ga -0.007 4.015 17.701", "Ga 4.000 0.007 17.702", "Ga 4.000 4.014 17.700", "As 1.996 0.008 19.118", "As 1.997 4.015 19.118", "As 6.005 0.008 19.117", "As 6.003 4.016 19.117", "Ga 1.999 2.011 20.534", "Ga 1.999 6.019 20.534", "Ga 6.005 2.012 20.533", "Ga 6.006 6.020 20.534", "As -0.005 2.010 21.950", "As -0.005 6.018 21.950", "As 4.003 2.010 21.950", "As 4.003 6.017 21.951", "Ga -0.002 0.006 23.367", "Ga -0.002 4.014 23.366", "Ga 4.005 0.006 23.367", "Ga 4.005 4.013 23.367", "As 2.002 0.004 24.782", "As 2.001 4.011 24.782", "As 6.009 0.003 24.782", "As 6.009 4.012 24.782", "Ga 2.006 2.007 26.199", "Ga 2.006 6.014 26.198", "Ga 6.014 2.007 26.198", "Ga 6.013 6.014 26.199", "As 0.002 2.005 27.621", "As 0.003 6.012 27.620", "As 4.010 2.005 27.621", "As 4.009 6.013 27.621", "Al 0.005 0.001 29.037", "Al 0.005 4.009 29.037", "Al 4.012 0.001 29.038", "Al 4.012 4.008 29.037", "As 2.008 -0.002 30.459", "As 2.008 4.005 30.459", "As 6.016 -0.002 30.459", "As 6.016 4.006 30.459", "Al 2.010 2.001 31.881", "Al 2.010 6.008 31.881", "Al 6.017 2.002 31.881", "Al 6.017 6.009 31.881", "As 0.006 2.000 33.304", "As 0.006 6.007 33.303", "As 4.014 1.999 33.304", "As 4.014 6.007 33.304", "Al 0.007 -0.004 34.725", "Al 0.006 4.004 34.726", "Al 4.014 -0.004 34.726", "Al 4.013 4.003 34.726", "As 2.010 -0.005 36.148", "As 2.010 4.002 36.148", "As 6.018 -0.005 36.148", "As 6.017 4.002 36.148", "Al 2.009 1.999 37.570", "Al 2.009 6.006 37.570", "Al 6.017 1.998 37.570", "Al 6.016 6.006 37.570", "As 0.005 1.999 38.992", "As 0.005 6.006 38.992", "As 4.013 1.999 38.992", "As 4.012 6.006 38.992", "Al 0.003 -0.005 40.415", "Al 0.003 4.003 40.414", "Al 4.011 -0.005 40.414", "Al 4.011 4.002 40.414", "As 2.007 -0.004 41.837", "As 2.007 4.003 41.836", "As 6.014 -0.004 41.837", "As 6.014 4.003 41.836", "Al 2.005 1.999 43.259", "Al 2.005 6.006 43.259", "Al 6.012 2.000 43.259", "Al 6.012 6.007 43.259", "As 0.001 2.001 44.681", "As 0.001 6.008 44.681", "As 4.009 2.000 44.681", "As 4.009 6.008 44.681", "Al -0.001 -0.003 46.103", "Al -0.001 4.005 46.103", "Al 4.007 -0.003 46.103", "Al 4.007 4.004 46.103", "As 2.002 -0.001 47.525", "As 2.003 4.005 47.525", "As 6.011 -0.002 47.526", "As 6.010 4.006 47.525", "Al 2.002 2.002 48.948", "Al 2.002 6.009 48.947", "Al 6.009 2.002 48.948", "Al 6.010 6.010 48.948", "As -0.002 2.003 50.370", "As -0.001 6.010 50.370", "As 4.006 2.003 50.370", "As 4.006 6.010 50.370", "Al -0.001 -0.001 51.793", "Al -0.001 4.007 51.792", "Al 4.006 -0.001 51.792", "Al 4.006 4.007 51.792", "As 2.002 -0.001 53.215", "As 2.002 4.007 53.215", "As 6.009 -0.001 53.215", "As 6.010 4.006 53.215", "Al 2.002 2.003 54.637", "Al 2.002 6.010 54.637", "Al 6.010 2.003 54.637", "Al 6.010 6.010 54.637", "As -0.002 2.002 56.054", "As -0.001 6.009 56.054", "As 4.006 2.002 56.054", "As 4.006 6.010 56.054"], "doped": ["Ga -0.008 0.002 0.684", "Ga -0.008 4.009 0.684", "Ga 3.999 0.002 0.684", "Ga 3.999 4.009 0.684", "As 1.996 0.001 2.098", "As 1.996 4.009 2.098", "As 6.003 0.001 2.098", "As 6.003 4.009 2.098", "Ga 1.996 2.005 3.511", "Ga 1.996 6.012 3.511", "Ga 6.003 2.005 3.511", "Ga 6.003 6.012 3.511", "As -0.008 2.005 4.926", "As -0.008 6.012 4.926", "As 4.000 2.005 4.926", "As 4.000 6.012 4.926", "Ga -0.007 0.001 6.339", "Ga -0.007 4.008 6.340", "Ga 4.000 0.001 6.340", "Ga 4.000 4.008 6.340", "As 1.996 0.001 7.754", "As 1.996 4.008 7.754", "As 6.004 0.001 7.754", "As 6.004 4.008 7.754", "Ga 1.996 2.004 9.168", "Ga 1.996 6.012 9.168", "Ga 6.004 2.004 9.168", "Ga 6.004 6.012 9.168", "As -0.007 2.004 10.583", "As -0.007 6.012 10.582", "As 4.000 2.004 10.582", "As 4.000 6.012 10.581", "Ga -0.007 0.000 11.997", "Ga -0.007 4.008 11.996", "Ga 4.000 0.000 11.996", "Ga 4.000 4.008 11.995", "As 1.997 0.000 13.411", "As 1.997 4.008 13.409", "As 6.003 0.000 13.411", "As 6.003 4.008 13.409", "Ga 1.997 2.005 14.823", "Ga 1.997 6.010 14.824", "Ga 6.002 2.005 14.824", "Ga 6.002 6.010 14.824", "As -0.008 2.005 16.235", "As -0.008 6.009 16.236", "As 3.999 2.004 16.240", "As 3.999 6.010 16.240", "Ga -0.008 0.000 17.645", "Ga -0.008 4.007 17.652", "Ga 3.999 0.000 17.653", "Ga 3.999 4.007 17.656", "As 1.991 0.000 19.061", "As 1.993 4.006 19.069", "As 6.007 0.001 19.061", "As 6.005 4.007 19.069", "Ga 1.990 1.999 20.480", "Ga 1.988 6.015 20.478", "Ga 6.007 2.001 20.480", "Ga 6.008 6.016 20.477", "As -0.009 2.001 21.904", "As -0.010 6.015 21.903", "As 3.998 1.993 21.882", "As 3.998 6.024 21.880", "Ga -0.011 0.000 23.327", "Ga -0.011 4.010 23.316", "Ga 3.997 0.001 23.315", "Ga 3.996 4.010 23.265", "As 1.999 0.005 24.739", "As 2.020 4.012 24.697", "As 5.994 0.001 24.739", "As 5.973 4.008 24.696", "Ga 2.017 2.031 26.134", "Ga 2.020 5.995 26.132", "Ga 5.976 2.027 26.134", "Ga 5.975 5.990 26.131", "As -0.011 2.085 27.500", "As -0.011 5.935 27.497", "As 3.997 2.006 27.600", "As 3.997 6.017 27.601", "Sc -0.015 0.001 29.031", "Al -0.014 4.012 29.001", "Al 3.993 0.004 29.045", "Al 3.993 4.010 29.026", "As 2.075 0.006 30.556", "As 1.986 4.012 30.452", "As 5.912 0.006 30.558", "As 6.000 4.014 30.451", "Al 2.009 2.031 31.920", "Al 2.011 5.994 31.919", "Al 5.974 2.032 31.920", "Al 5.976 5.994 31.921", "As -0.015 2.017 33.318", "As -0.014 6.012 33.318", "As 3.992 2.038 33.362", "As 3.993 5.990 33.363", "Al -0.015 0.007 34.737", "Al -0.014 4.014 34.750", "Al 3.993 0.007 34.748", "Al 3.994 4.014 34.799", "As 1.986 0.006 36.165", "As 1.977 4.013 36.188", "As 6.000 0.006 36.166", "As 6.010 4.014 36.189", "Al 1.986 2.004 37.595", "Al 1.985 6.023 37.595", "Al 6.002 2.004 37.596", "Al 6.002 6.023 37.596", "As -0.013 2.004 39.019", "As -0.014 6.021 39.019", "As 3.994 2.007 39.010", "As 3.994 6.019 39.010", "Al -0.012 0.006 40.440", "Al -0.013 4.013 40.432", "Al 3.995 0.005 40.432", "Al 3.995 4.013 40.428", "As 1.993 0.005 41.854", "As 1.992 4.012 41.850", "As 5.996 0.005 41.854", "As 5.997 4.012 41.849", "Al 1.993 2.010 43.271", "Al 1.993 6.015 43.271", "Al 5.998 2.010 43.270", "Al 5.998 6.015 43.270", "As -0.012 2.008 44.689", "As -0.012 6.015 44.689", "As 3.996 2.009 44.690", "As 3.996 6.014 44.690", "Al -0.011 0.004 46.107", "Al -0.011 4.011 46.108", "Al 3.996 0.004 46.108", "Al 3.997 4.011 46.110", "As 1.993 0.004 47.527", "As 1.992 4.011 47.528", "As 6.001 0.004 47.527", "As 6.001 4.011 47.528", "Al 1.993 2.007 48.946", "Al 1.993 6.015 48.946", "Al 6.001 2.007 48.946", "Al 6.001 6.015 48.946", "As -0.010 2.007 50.365", "As -0.010 6.014 50.365", "As 3.997 2.007 50.365", "As 3.997 6.014 50.365", "Al -0.009 0.003 51.784", "Al -0.009 4.010 51.784", "Al 3.998 0.003 51.784", "Al 3.998 4.010 51.784", "As 1.995 0.003 53.204", "As 1.995 4.010 53.204", "As 6.002 0.003 53.204", "As 6.002 4.010 53.203", "Al 1.995 2.006 54.622", "Al 1.995 6.013 54.622", "Al 6.002 2.006 54.622", "Al 6.002 6.013 54.622", "As -0.008 2.006 56.036", "As -0.008 6.013 56.036", "As 3.999 2.005 56.036", "As 3.999 6.013 56.036"]}, "run_times": ["r²SCAN relaxation in our DFT code, 19 runs (160 atoms): 181 to 555 s each on 16 vCPUs (AMD EPYC, Intel Xeon).", "search of the dopant's sites with the learned potential PET-MAD (160 atoms): 136 s on 16 vCPUs (Intel Xeon).", "r²SCAN single point in our DFT code, 12 runs (2 to 160 atoms): 5 to 103 s each on 16 vCPUs (AMD EPYC, Intel Xeon).", "r²SCAN single point in our DFT code, 7 runs (160 atoms): 231 to 349 s each on 32 vCPUs (AMD EPYC).", "HSE06 single point in our DFT code (160 atoms): 223 s on 60 vCPUs (Intel Xeon).", "HSE06 single point in our DFT code, 9 runs (160 atoms): 132 to 180 s each on 32 vCPUs (AMD EPYC).", "HSE06 single point in our DFT code, 2 runs (2 atoms): 8 to 9 s each on 16 vCPUs (AMD EPYC).", "r²SCAN relaxation in our DFT code, 4 runs (320 atoms): 137 to 370 s each on 32 vCPUs (AMD EPYC).", "r²SCAN single point in our DFT code, 4 runs (320 atoms): 325 to 420 s each on 60 vCPUs (Intel Xeon).", "r²SCAN band edges of a bulk crystal in our DFT code, 4 runs (2 atoms): 2 to 7 s each on 16 vCPUs (AMD EPYC).", "HSE06 band edges of a bulk crystal in our DFT code, 2 runs (2 atoms): 8 to 9 s each on 16 vCPUs (AMD EPYC)."]}